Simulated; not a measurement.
{"series": "GaN with 8 X on cation sites, in a cell of 48 formula units, as a film at +1% strain", "what_changes": "the element X", "about": "These values are gathered from the members' own records, and the series may have further members that aren't given here. A pair of members is compared in the methods that have both. The methods disagree on it if two put it in opposite orders, each by more than any stated margin, and it's otherwise too close to tell if one is within that margin. Signs are counted likewise. A percentage is null where the mean size is within the margin. Agreement between methods doesn't show that they're right.", "quantities": [{"quantity": "the wurtzite phase's gap, in eV", "methods_and_checks": ["DFT, from structures that the learned potential PET-MAD proposed. Each semilocal functional has its own relaxations, and any other method is a single point on those of r²SCAN+rVV10. A film is a bulk cell, strained from its own composition's stress-free wurtzite phase. The gap counts a defect's level. The nearest checks against measurements follow. The HSE06 gap, against AlScN, AlBN, AlYN and ZnMgO films: 12% off on 13 values (mark 10%); the changes are 39% off; 7 of 8 go the right way. This missed our marks."], "members": [{"member": "Sc", "r²SCAN+rVV10": 2.56, "r²SCAN": 2.56, "PBEsol": 2.11, "LDA": 2.34, "HSE06": 3.4}, {"member": "B", "r²SCAN+rVV10": 2.76, "r²SCAN": 2.53, "PBEsol": 2.29, "LDA": 2.53, "HSE06": 3.66}, {"member": "Y", "r²SCAN+rVV10": 2.19, "r²SCAN": 2.19, "PBEsol": 1.76, "LDA": 1.96, "HSE06": 3.01}, {"member": "Gd", "r²SCAN+rVV10": 2.14, "r²SCAN": 2.14, "PBEsol": 1.71, "LDA": 1.92, "HSE06": 2.96}, {"member": "La", "r²SCAN+rVV10": 1.64, "r²SCAN": 1.64, "PBEsol": 1.22, "LDA": 1.36, "HSE06": 2.51}, {"member": "Lu", "r²SCAN+rVV10": 2.26, "r²SCAN": 2.26, "PBEsol": 1.83, "LDA": 2.05, "HSE06": 3.1}, {"member": "In", "r²SCAN+rVV10": 1.72, "r²SCAN": 1.71, "PBEsol": 1.3, "LDA": 1.5, "HSE06": 2.56}], "agreement": {"margin": 0.03, "all methods": {"on_each_member's_sign": {"agree": 7, "disagree": 0}, "on_each_pair's_order": {"agree": 20, "disagree": 0, "too_close_to_tell": 1}}, "r²SCAN against r²SCAN+rVV10": {"on_each_member's_sign": {"agree": 7, "disagree": 0}, "on_each_pair's_order": {"agree": 20, "disagree": 0, "too_close_to_tell": 1}, "mean_difference": -0.0343, "mean_absolute_difference_as_percent_of_the_mean_size": 1.6, "mean_absolute_difference_in_changes_between_members_as_percent_of_their_mean_size": 13.8}, "PBEsol against r²SCAN+rVV10": {"on_each_member's_sign": {"agree": 7, "disagree": 0}, "on_each_pair's_order": {"agree": 21, "disagree": 0}, "mean_difference": -0.436, "mean_absolute_difference_as_percent_of_the_mean_size": 20.0, "mean_absolute_difference_in_changes_between_members_as_percent_of_their_mean_size": 4.1}, "LDA against r²SCAN+rVV10": {"on_each_member's_sign": {"agree": 7, "disagree": 0}, "on_each_pair's_order": {"agree": 21, "disagree": 0}, "mean_difference": -0.23, "mean_absolute_difference_as_percent_of_the_mean_size": 10.5, "mean_absolute_difference_in_changes_between_members_as_percent_of_their_mean_size": 4.7}, "HSE06 against r²SCAN+rVV10": {"on_each_member's_sign": {"agree": 7, "disagree": 0}, "on_each_pair's_order": {"agree": 21, "disagree": 0}, "mean_difference": 0.847, "mean_absolute_difference_as_percent_of_the_mean_size": 38.8, "mean_absolute_difference_in_changes_between_members_as_percent_of_their_mean_size": 6.6}}}, {"quantity": "the barrier to uniform reversal by the layered hexagonal structure, in meV per formula unit", "methods_and_checks": ["DFT, from structures that the learned potential PET-MAD proposed. Each semilocal functional has its own relaxations, and any other method is a single point on those of r²SCAN+rVV10. A film is a bulk cell, strained from its own composition's stress-free wurtzite phase. A barrier is its top over the starting state, so it leaves out the larger climb from any lower structure on the way. Barriers have no measured values. The nearest checks against measurements follow, for r²SCAN+rVV10. The steepest slope of a uniform reversal's energy against its polarisation, in stress-free cells, against alloy films' coercive fields: 4.0 times as large on 9 values (mark 50%). This missed our marks. In clamped AlScN it's 6 times. Films switch by nuclei and moving walls. That slope's relative changes, against those of coercive fields: the changes are 39% off; 12 of 14 go the right way. This met our marks."], "members": [{"member": "Sc", "r²SCAN+rVV10": 395.4, "r²SCAN": 396.3, "PBEsol": 373.2, "LDA": 388.1, "HSE06": 402.9}, {"member": "B", "r²SCAN+rVV10": 394.3, "r²SCAN": 379.7, "PBEsol": 389.4, "LDA": 413.9, "HSE06": 383.7}, {"member": "Y", "r²SCAN+rVV10": 402.8, "r²SCAN": 400.0, "PBEsol": 377.2, "LDA": 395.6, "HSE06": 404.8}, {"member": "Gd", "r²SCAN+rVV10": 417.0, "r²SCAN": 412.6, "PBEsol": 390.7, "LDA": 410.2, "HSE06": 420.2}, {"member": "La", "r²SCAN+rVV10": 422.7, "r²SCAN": 412.5, "PBEsol": 396.9, "LDA": 418.7, "HSE06": 421.2}, {"member": "Lu", "r²SCAN+rVV10": 405.5, "r²SCAN": 405.1, "PBEsol": 383.1, "LDA": 400.4, "HSE06": 416.6}, {"member": "In", "r²SCAN+rVV10": 503.8, "r²SCAN": 498.4, "PBEsol": 481.8, "LDA": 505.6, "HSE06": 506.8}], "agreement": {"margin": 2.0, "all methods": {"on_each_member's_sign": {"agree": 7, "disagree": 0}, "on_each_pair's_order": {"agree": 15, "disagree": 4, "too_close_to_tell": 2}}, "r²SCAN against r²SCAN+rVV10": {"on_each_member's_sign": {"agree": 7, "disagree": 0}, "on_each_pair's_order": {"agree": 19, "disagree": 0, "too_close_to_tell": 2}, "mean_difference": -5.27, "mean_absolute_difference_as_percent_of_the_mean_size": 1.3, "mean_absolute_difference_in_changes_between_members_as_percent_of_their_mean_size": 17.3}, "PBEsol against r²SCAN+rVV10": {"on_each_member's_sign": {"agree": 7, "disagree": 0}, "on_each_pair's_order": {"agree": 17, "disagree": 2, "too_close_to_tell": 2}, "mean_difference": -21.3, "mean_absolute_difference_as_percent_of_the_mean_size": 5.1, "mean_absolute_difference_in_changes_between_members_as_percent_of_their_mean_size": 18.9}, "LDA against r²SCAN+rVV10": {"on_each_member's_sign": {"agree": 7, "disagree": 0}, "on_each_pair's_order": {"agree": 17, "disagree": 3, "too_close_to_tell": 1}, "mean_difference": -1.29, "mean_absolute_difference_as_percent_of_the_mean_size": 1.8, "mean_absolute_difference_in_changes_between_members_as_percent_of_their_mean_size": 25.5}, "HSE06 against r²SCAN+rVV10": {"on_each_member's_sign": {"agree": 7, "disagree": 0}, "on_each_pair's_order": {"agree": 18, "disagree": 0, "too_close_to_tell": 3}, "mean_difference": 2.1, "mean_absolute_difference_as_percent_of_the_mean_size": 1.3, "mean_absolute_difference_in_changes_between_members_as_percent_of_their_mean_size": 21.2}}}, {"quantity": "the barrier on the lowest free path found, in meV per formula unit", "methods_and_checks": ["DFT, from structures that the learned potential PET-MAD proposed. Each semilocal functional has its own relaxations, and any other method is a single point on those of r²SCAN+rVV10. A film is a bulk cell, strained from its own composition's stress-free wurtzite phase. A barrier is its top over the starting state, so it leaves out the larger climb from any lower structure on the way. On a free path the rows of atoms needn't reverse in step, so its barrier depends on the cell's size. The main method is r²SCAN+rVV10. The other methods have only the saddle that is highest in the main one. Barriers have no measured values. The nearest checks against measurements follow, for r²SCAN+rVV10. The steepest slope of a uniform reversal's energy against its polarisation, in stress-free cells, against alloy films' coercive fields: 4.0 times as large on 9 values (mark 50%). This missed our marks. In clamped AlScN it's 6 times. Films switch by nuclei and moving walls. That slope's relative changes, against those of coercive fields: the changes are 39% off; 12 of 14 go the right way. This met our marks."], "members": [{"member": "Sc", "r²SCAN+rVV10": 99.1, "r²SCAN": 94.0, "PBEsol": 92.4, "LDA": 98.4, "HSE06": 92.2}, {"member": "B", "r²SCAN+rVV10": 103.1, "r²SCAN": 98.3, "PBEsol": 96.7, "LDA": 103.9, "HSE06": 94.3}, {"member": "Y", "r²SCAN+rVV10": 86.3, "r²SCAN": 81.8, "PBEsol": 81.7, "LDA": 86.9, "HSE06": 80.9}, {"member": "Gd", "r²SCAN+rVV10": 86.2, "r²SCAN": 81.5, "PBEsol": 81.5, "LDA": 86.9, "HSE06": 80.2}, {"member": "La", "r²SCAN+rVV10": 64.9, "r²SCAN": 58.1, "PBEsol": 61.9, "LDA": 66.9, "HSE06": 56.4}, {"member": "Lu", "r²SCAN+rVV10": 95.3, "r²SCAN": 90.4, "PBEsol": 89.4, "LDA": 95.6, "HSE06": 88.2}, {"member": "In", "r²SCAN+rVV10": 113.3, "r²SCAN": 107.3, "PBEsol": 105.9, "LDA": 113.3, "HSE06": 105.9}], "agreement": {"margin": 2.0, "all methods": {"on_each_member's_sign": {"agree": 7, "disagree": 0}, "on_each_pair's_order": {"agree": 20, "disagree": 0, "too_close_to_tell": 1}}, "r²SCAN against r²SCAN+rVV10": {"on_each_member's_sign": {"agree": 7, "disagree": 0}, "on_each_pair's_order": {"agree": 20, "disagree": 0, "too_close_to_tell": 1}, "mean_difference": -5.26, "mean_absolute_difference_as_percent_of_the_mean_size": 5.7, "mean_absolute_difference_in_changes_between_members_as_percent_of_their_mean_size": 5.1}, "PBEsol against r²SCAN+rVV10": {"on_each_member's_sign": {"agree": 7, "disagree": 0}, "on_each_pair's_order": {"agree": 20, "disagree": 0, "too_close_to_tell": 1}, "mean_difference": -5.53, "mean_absolute_difference_as_percent_of_the_mean_size": 6.0, "mean_absolute_difference_in_changes_between_members_as_percent_of_their_mean_size": 10.0}, "LDA against r²SCAN+rVV10": {"on_each_member's_sign": {"agree": 7, "disagree": 0}, "on_each_pair's_order": {"agree": 20, "disagree": 0, "too_close_to_tell": 1}, "mean_difference": 0.529, "mean_absolute_difference_as_percent_of_the_mean_size": 0.8, "mean_absolute_difference_in_changes_between_members_as_percent_of_their_mean_size": 5.3}, "HSE06 against r²SCAN+rVV10": {"on_each_member's_sign": {"agree": 7, "disagree": 0}, "on_each_pair's_order": {"agree": 20, "disagree": 0, "too_close_to_tell": 1}, "mean_difference": -7.16, "mean_absolute_difference_as_percent_of_the_mean_size": 7.7, "mean_absolute_difference_in_changes_between_members_as_percent_of_their_mean_size": 8.2}}}, {"quantity": "the polarisation that reverses by the layered hexagonal structure, in μC/cm²", "methods_and_checks": ["DFT, from structures that the learned potential PET-MAD proposed. Each semilocal functional has its own relaxations, and any other method is a single point on those of r²SCAN+rVV10. A film is a bulk cell, strained from its own composition's stress-free wurtzite phase. The nearest checks against measurements follow, for r²SCAN+rVV10. The polarisation, against the remanent one of AlScN, AlBN, AlYN, AlGdN, GaScN and ZnMgO films: 7% off on 15 values (mark 10%); the changes are 37% off; 6 of 6 go the right way. This met our marks."], "members": [{"member": "Sc", "r²SCAN+rVV10": 121.8, "r²SCAN": 121.5, "PBEsol": 121.8, "LDA": 124.0}, {"member": "B", "r²SCAN+rVV10": 139.9, "r²SCAN": 138.3, "PBEsol": 139.6, "LDA": 141.9}, {"member": "Y", "r²SCAN+rVV10": 116.0, "r²SCAN": 115.6, "PBEsol": 115.8, "LDA": 117.9}, {"member": "Gd", "r²SCAN+rVV10": 116.4, "r²SCAN": 116.0, "PBEsol": 116.2, "LDA": 118.3}, {"member": "La", "r²SCAN+rVV10": 116.3, "r²SCAN": 115.7, "PBEsol": 115.6, "LDA": 117.9}, {"member": "Lu", "r²SCAN+rVV10": 118.7, "r²SCAN": 118.4, "PBEsol": 118.7, "LDA": 121.0}, {"member": "In", "r²SCAN+rVV10": 124.9, "r²SCAN": 124.3, "PBEsol": 124.7, "LDA": 127.3}], "agreement": {"margin": 0.3, "all methods": {"on_each_member's_sign": {"agree": 7, "disagree": 0}, "on_each_pair's_order": {"agree": 19, "disagree": 0, "too_close_to_tell": 2}}, "r²SCAN against r²SCAN+rVV10": {"on_each_member's_sign": {"agree": 7, "disagree": 0}, "on_each_pair's_order": {"agree": 19, "disagree": 0, "too_close_to_tell": 2}, "mean_difference": -0.6, "mean_absolute_difference_as_percent_of_the_mean_size": 0.5, "mean_absolute_difference_in_changes_between_members_as_percent_of_their_mean_size": 5.0}, "PBEsol against r²SCAN+rVV10": {"on_each_member's_sign": {"agree": 7, "disagree": 0}, "on_each_pair's_order": {"agree": 19, "disagree": 0, "too_close_to_tell": 2}, "mean_difference": -0.229, "mean_absolute_difference_as_percent_of_the_mean_size": 0.2, "mean_absolute_difference_in_changes_between_members_as_percent_of_their_mean_size": 2.9}, "LDA against r²SCAN+rVV10": {"on_each_member's_sign": {"agree": 7, "disagree": 0}, "on_each_pair's_order": {"agree": 19, "disagree": 0, "too_close_to_tell": 2}, "mean_difference": 2.04, "mean_absolute_difference_as_percent_of_the_mean_size": 1.7, "mean_absolute_difference_in_changes_between_members_as_percent_of_their_mean_size": 3.7}}}]}